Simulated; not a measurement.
{"series": "On chlorides, heavier halides and chlorinated surfaces, a metal atom takes 2 CF₃COO in exchange for the surface's halide", "what_changes": "the surface", "about": "These values are gathered from the members' own records, and the series may have further members that aren't given here. A pair of members is compared in the methods that have both. The methods disagree on it if two put it in opposite orders, each by more than any stated margin, and it's otherwise too close to tell if one is within that margin. Signs are counted likewise. A percentage is null where the mean size is within the margin. Agreement between methods doesn't show that they're right.", "quantities": [{"quantity": "the energy to take up the last ligand from its acid, in eV", "methods_and_checks": ["A model of a step in thermal atomic layer etching. Materials and reagents are varied systematically, so this pair needn't be a known or workable etch. Each value is the energy of its equation's right side less the left, so a large positive one is a very unfavourable step. What isn't in square brackets is a gas. Each gas is the one written molecule, though some would condense or form dimers, as those of Al and Ga do strongly. Plane-wave PAW DFT, with no zero-point terms. Learned potentials proposed the structures, r²SCAN+rVV10 converged them, and any other method is a single point on those. RPBE has no dispersion term, so can put a state that dispersion binds, as it does a large adsorbed molecule, far too high. This sort missed our check against the temperatures at which chlorosilanes and TiCl₄ begin to etch fluoride powders, which tests only an order. Over 17 cases, the energy of an atom's whole removal from one flat face in r²SCAN+rVV10 put 28 of 38 like pairs (74%) in the measured order, where the mark was 75% and chance gives 50%. Those cases rest on seven slabs, and no other ligand or sort of surface was tested. With two or more ligands on the atom, one search alone can miss a far lower form. "], "members": [{"member": "CuCl₂(001)", "note": "[Cu with 1 CF₃COO] + CF₃COOH → [Cu with 2 CF₃COO] + HCl. RPBE and rev-vdW-DF2 are less sure here.", "r²SCAN+rVV10": 0.42, "HSE06-D3(BJ)": 0.65, "rev-vdW-DF2": 0.56, "RPBE": 1.07}, {"member": "GaN(0001), with three Cl for every four top Ga atoms", "note": "No reliable value was found."}, {"member": "LaCl₃(10-10)", "note": "[La with 1 CF₃COO] + CF₃COOH → [La with 2 CF₃COO] + HCl.", "HSE06-D3(BJ)": -0.02, "rev-vdW-DF2": -0.15, "RPBE": 0.33, "ωB97M-V": -0.25}, {"member": "MgCl₂(10-14)", "note": "[Mg with 1 CF₃COO] + CF₃COOH → [Mg with 2 CF₃COO] + HCl.", "r²SCAN+rVV10": -0.18, "HSE06-D3(BJ)": -0.07, "rev-vdW-DF2": -0.11, "RPBE": 0.28, "ωB97M-V": -0.15}, {"member": "MnCl₂(10-14)", "note": "[Mn with 1 CF₃COO] + CF₃COOH → [Mn with 2 CF₃COO] + HCl.", "r²SCAN+rVV10": 0.12, "HSE06-D3(BJ)": 0.28, "rev-vdW-DF2": 0.19, "RPBE": 0.57, "ωB97M-V": 0.16}, {"member": "NiCl₂(10-14)", "note": "[Ni with 1 CF₃COO] + CF₃COOH → [Ni with 2 CF₃COO] + HCl. With 2 CF₃COO, a form with a ligand on a neighbouring atom may lie lower.", "r²SCAN+rVV10": 0.17, "HSE06-D3(BJ)": 0.39, "rev-vdW-DF2": 0.33, "RPBE": 0.74, "ωB97M-V": 0.15}, {"member": "chlorinated monoclinic HfO₂(-111), with 9.2 Cl per nm²", "note": "[Hf with 1 CF₃COO] + CF₃COOH → [Hf with 2 CF₃COO] + HCl. It starts from a rebuilt surface, 0.76 eV below the prepared one in r²SCAN+rVV10, in which the Hf atom has already come out onto the surface, 3.2 Å from its site, and has 5 Cl and 1 O as neighbours. Some O and Cl have also changed sites. With 1 CF₃COO, 1 of the surface's own O has changed site. That state's energy includes this, on which the methods can differ much. With 1 CF₃COO, the Hf atom has moved 3.6 Å from its place in the rebuilt surface. With 2 CF₃COO, 1 of the surface's own O has changed site. That state's energy includes this, on which the methods can differ much. With 2 CF₃COO, the Hf atom has moved 4.0 Å from its place in the rebuilt surface. Its own record lists a doubt.", "r²SCAN+rVV10": -0.51, "HSE06-D3(BJ)": -0.24, "rev-vdW-DF2": -0.38, "ωB97M-V": -0.55}, {"member": "α-PdCl₂(110)", "note": "[Pd with 1 CF₃COO] + CF₃COOH → [Pd with 2 CF₃COO] + HCl.", "r²SCAN+rVV10": 0.56, "HSE06-D3(BJ)": 0.67, "rev-vdW-DF2": 0.58, "RPBE": 0.6}]}, {"quantity": "the energy for the atom to leave with its ligands, in eV", "methods_and_checks": ["A model of a step in thermal atomic layer etching. Materials and reagents are varied systematically, so this pair needn't be a known or workable etch. Each value is the energy of its equation's right side less the left, so a large positive one is a very unfavourable step. What isn't in square brackets is a gas. Each gas is the one written molecule, though some would condense or form dimers, as those of Al and Ga do strongly. Plane-wave PAW DFT, with no zero-point terms. Learned potentials proposed the structures, r²SCAN+rVV10 converged them, and any other method is a single point on those. RPBE has no dispersion term, so can put a state that dispersion binds, as it does a large adsorbed molecule, far too high. This sort missed our check against the temperatures at which chlorosilanes and TiCl₄ begin to etch fluoride powders, which tests only an order. Over 17 cases, the energy of an atom's whole removal from one flat face in r²SCAN+rVV10 put 28 of 38 like pairs (74%) in the measured order, where the mark was 75% and chance gives 50%. Those cases rest on seven slabs, and no other ligand or sort of surface was tested. With two or more ligands on the atom, one search alone can miss a far lower form. "], "members": [{"member": "CuCl₂(001)", "note": "[Cu with 2 CF₃COO] → [vacancy] + Cu(CF₃COO)₂. HSE06-D3(BJ), RPBE and rev-vdW-DF2 are less sure here.", "r²SCAN+rVV10": 2.72, "HSE06-D3(BJ)": 2.52, "rev-vdW-DF2": 1.96, "RPBE": -0.41}, {"member": "LaCl₃(10-10)", "note": "[La with 2 CF₃COO] → [vacancy] + LaCl(CF₃COO)₂.", "r²SCAN+rVV10": 5.11, "HSE06-D3(BJ)": 5.11, "rev-vdW-DF2": 4.57, "RPBE": 1.82, "ωB97M-V": 5.57}, {"member": "MgCl₂(10-14)", "note": "[Mg with 2 CF₃COO] → [vacancy] + Mg(CF₃COO)₂.", "r²SCAN+rVV10": 3.27, "HSE06-D3(BJ)": 3.13, "rev-vdW-DF2": 2.78, "RPBE": 0.92, "ωB97M-V": 3.27}, {"member": "MnCl₂(10-14)", "note": "[Mn with 2 CF₃COO] → [vacancy] + Mn(CF₃COO)₂.", "r²SCAN+rVV10": 2.95, "HSE06-D3(BJ)": 2.85, "rev-vdW-DF2": 2.33, "RPBE": 0.33, "ωB97M-V": 3.08}, {"member": "NiCl₂(10-14)", "note": "[Ni with 2 CF₃COO] → [vacancy] + Ni(CF₃COO)₂. With 2 CF₃COO, a form with a ligand on a neighbouring atom may lie lower. In r²SCAN+rVV10 another spin of Ni(CF₃COO)₂ lies within 0.3 eV, which the other methods didn't calculate and may prefer.", "r²SCAN+rVV10": 3.33, "HSE06-D3(BJ)": 2.88, "rev-vdW-DF2": 2.65, "RPBE": 0.67, "ωB97M-V": 3.37}, {"member": "chlorinated monoclinic HfO₂(-111), with 9.2 Cl per nm²", "note": "[Hf with 2 CF₃COO] → [vacancy] + HfCl₂(CF₃COO)₂. It starts from a rebuilt surface, 0.76 eV below the prepared one in r²SCAN+rVV10, in which the Hf atom has already come out onto the surface, 3.2 Å from its site, and has 5 Cl and 1 O as neighbours. Some O and Cl have also changed sites. With 2 CF₃COO, 1 of the surface's own O has changed site. That state's energy includes this, on which the methods can differ much. With 2 CF₃COO, the Hf atom has moved 4.0 Å from its place in the rebuilt surface. Around the vacancy, 1 of the surface's own O has changed site. That state's energy includes this, on which the methods can differ much. Its own record lists a doubt.", "r²SCAN+rVV10": 3.38, "HSE06-D3(BJ)": 3.27, "rev-vdW-DF2": 2.7, "RPBE": -0.4, "ωB97M-V": 3.65}, {"member": "α-PdCl₂(110)", "note": "[Pd with 2 CF₃COO] → [vacancy] + Pd(CF₃COO)₂. In r²SCAN+rVV10 the vacancy can heal by 1.3 eV.", "r²SCAN+rVV10": 3.69, "HSE06-D3(BJ)": 3.9, "rev-vdW-DF2": 3.11, "RPBE": 1.15}], "agreement": {"margin": 0.03, "all methods but RPBE": {"on_each_member's_sign": {"agree": 7, "disagree": 0}, "on_each_pair's_order": {"agree": 18, "disagree": 2, "too_close_to_tell": 1}}, "all methods": {"on_each_member's_sign": {"agree": 5, "disagree": 2}, "on_each_pair's_order": {"agree": 15, "disagree": 4, "too_close_to_tell": 2}}, "HSE06-D3(BJ) against r²SCAN+rVV10": {"on_each_member's_sign": {"agree": 7, "disagree": 0}, "on_each_pair's_order": {"agree": 19, "disagree": 1, "too_close_to_tell": 1}, "mean_difference": -0.113, "mean_absolute_difference_as_percent_of_the_mean_size": 4.9, "mean_absolute_difference_in_changes_between_members_as_percent_of_their_mean_size": 27.6}, "rev-vdW-DF2 against r²SCAN+rVV10": {"on_each_member's_sign": {"agree": 7, "disagree": 0}, "on_each_pair's_order": {"agree": 19, "disagree": 2}, "mean_difference": -0.621, "mean_absolute_difference_as_percent_of_the_mean_size": 17.8, "mean_absolute_difference_in_changes_between_members_as_percent_of_their_mean_size": 13.6}, "ωB97M-V against r²SCAN+rVV10": {"on_each_member's_sign": {"agree": 5, "disagree": 0}, "on_each_pair's_order": {"agree": 10, "disagree": 0}, "mean_difference": 0.18, "mean_absolute_difference_as_percent_of_the_mean_size": 5.0, "mean_absolute_difference_in_changes_between_members_as_percent_of_their_mean_size": 26.0}, "RPBE against r²SCAN+rVV10": {"on_each_member's_sign": {"agree": 5, "disagree": 2}, "on_each_pair's_order": {"agree": 16, "disagree": 4, "too_close_to_tell": 1}, "mean_difference": -2.91, "mean_absolute_difference_as_percent_of_the_mean_size": 83.3, "mean_absolute_difference_in_changes_between_members_as_percent_of_their_mean_size": 71.9}}}, {"quantity": "the energy of the whole removal from this site, in eV", "methods_and_checks": ["A model of a step in thermal atomic layer etching. Materials and reagents are varied systematically, so this pair needn't be a known or workable etch. Each value is the energy of its equation's right side less the left, so a large positive one is a very unfavourable step. What isn't in square brackets is a gas. Each gas is the one written molecule, though some would condense or form dimers, as those of Al and Ga do strongly. Plane-wave PAW DFT, with no zero-point terms. Learned potentials proposed the structures, r²SCAN+rVV10 converged them, and any other method is a single point on those. RPBE has no dispersion term, so can put a state that dispersion binds, as it does a large adsorbed molecule, far too high. This sort missed our check against the temperatures at which chlorosilanes and TiCl₄ begin to etch fluoride powders, which tests only an order. Over 17 cases, the energy of an atom's whole removal from one flat face in r²SCAN+rVV10 put 28 of 38 like pairs (74%) in the measured order, where the mark was 75% and chance gives 50%. Those cases rest on seven slabs, and no other ligand or sort of surface was tested. With two or more ligands on the atom, one search alone can miss a far lower form. "], "members": [{"member": "CuCl₂(001)", "note": "[surface] + 2 CF₃COOH → [vacancy] + Cu(CF₃COO)₂ + 2 HCl. HSE06-D3(BJ), RPBE and rev-vdW-DF2 are less sure here.", "r²SCAN+rVV10": 3.74, "HSE06-D3(BJ)": 3.95, "rev-vdW-DF2": 3.22, "RPBE": 1.84}, {"member": "LaCl₃(10-10)", "note": "[surface] + 2 CF₃COOH → [vacancy] + LaCl(CF₃COO)₂ + 2 HCl.", "r²SCAN+rVV10": 4.5, "HSE06-D3(BJ)": 4.75, "rev-vdW-DF2": 4.06, "RPBE": 1.99, "ωB97M-V": 4.94}, {"member": "MgCl₂(10-14)", "note": "[surface] + 2 CF₃COOH → [vacancy] + Mg(CF₃COO)₂ + 2 HCl.", "r²SCAN+rVV10": 2.86, "HSE06-D3(BJ)": 3.05, "rev-vdW-DF2": 2.56, "RPBE": 1.64, "ωB97M-V": 2.92}, {"member": "MnCl₂(10-14)", "note": "[surface] + 2 CF₃COOH → [vacancy] + Mn(CF₃COO)₂ + 2 HCl.", "r²SCAN+rVV10": 3.13, "HSE06-D3(BJ)": 3.4, "rev-vdW-DF2": 2.7, "RPBE": 1.64, "ωB97M-V": 3.34}, {"member": "NiCl₂(10-14)", "note": "[surface] + 2 CF₃COOH → [vacancy] + Ni(CF₃COO)₂ + 2 HCl. In r²SCAN+rVV10 another spin of Ni(CF₃COO)₂ lies within 0.3 eV, which the other methods didn't calculate and may prefer.", "r²SCAN+rVV10": 3.77, "HSE06-D3(BJ)": 3.75, "rev-vdW-DF2": 3.43, "RPBE": 2.19, "ωB97M-V": 3.79}, {"member": "chlorinated monoclinic HfO₂(-111), with 9.2 Cl per nm²", "note": "[surface] + 2 CF₃COOH → [vacancy] + HfCl₂(CF₃COO)₂ + 2 HCl. It starts from a rebuilt surface, 0.76 eV below the prepared one in r²SCAN+rVV10, in which the Hf atom has already come out onto the surface, 3.2 Å from its site, and has 5 Cl and 1 O as neighbours. Some O and Cl have also changed sites. Around the vacancy, 1 of the surface's own O has changed site. That state's energy includes this, on which the methods can differ much. Its own record lists a doubt.", "r²SCAN+rVV10": 2.34, "HSE06-D3(BJ)": 2.78, "rev-vdW-DF2": 2.01, "ωB97M-V": 2.53}, {"member": "α-PdCl₂(110)", "note": "[surface] + 2 CF₃COOH → [vacancy] + Pd(CF₃COO)₂ + 2 HCl. In r²SCAN+rVV10 the vacancy can heal by 1.3 eV.", "r²SCAN+rVV10": 4.89, "HSE06-D3(BJ)": 5.43, "rev-vdW-DF2": 4.29, "RPBE": 2.34}]}, {"quantity": "the energy of the whole removal from the bulk crystal, in eV", "methods_and_checks": ["A model of a step in thermal atomic layer etching. Materials and reagents are varied systematically, so this pair needn't be a known or workable etch. Each value is the energy of its equation's right side less the left, so a large positive one is a very unfavourable step. What isn't in square brackets is a gas. Each gas is the one written molecule, though some would condense or form dimers, as those of Al and Ga do strongly. Plane-wave PAW DFT, with no zero-point terms. Learned potentials proposed the structures, r²SCAN+rVV10 converged them, and any other method is a single point on those. RPBE has no dispersion term, so can put a state that dispersion binds, as it does a large adsorbed molecule, far too high. This sort missed our check against the temperatures at which chlorosilanes and TiCl₄ begin to etch fluoride powders, which tests only an order. Over 17 cases, the energy of an atom's whole removal from one flat face in r²SCAN+rVV10 put 28 of 38 like pairs (74%) in the measured order, where the mark was 75% and chance gives 50%. Those cases rest on seven slabs, and no other ligand or sort of surface was tested. With two or more ligands on the atom, one search alone can miss a far lower form. "], "members": [{"member": "CuCl₂(001)", "note": "[Cu's share of the crystal] + 2 CF₃COOH → Cu(CF₃COO)₂ + 2 HCl. It doesn't depend on the face.", "r²SCAN+rVV10": 2.19, "HSE06-D3(BJ)": 2.36, "rev-vdW-DF2": 2.0, "RPBE": 1.12}, {"member": "LaCl₃(10-10)", "note": "[La's share of the crystal] + 2 CF₃COOH → LaCl(CF₃COO)₂ + 2 HCl. It doesn't depend on the face.", "r²SCAN+rVV10": 3.07, "HSE06-D3(BJ)": 3.3, "rev-vdW-DF2": 2.74, "RPBE": 1.28, "ωB97M-V": 3.3}, {"member": "MgCl₂(10-14)", "note": "[Mg's share of the crystal] + 2 CF₃COOH → Mg(CF₃COO)₂ + 2 HCl. It doesn't depend on the face.", "r²SCAN+rVV10": 2.18, "HSE06-D3(BJ)": 2.36, "rev-vdW-DF2": 1.91, "RPBE": 1.19, "ωB97M-V": 2.23}, {"member": "MnCl₂(10-14)", "note": "[Mn's share of the crystal] + 2 CF₃COOH → Mn(CF₃COO)₂ + 2 HCl. It doesn't depend on the face.", "r²SCAN+rVV10": 2.61, "HSE06-D3(BJ)": 2.8, "rev-vdW-DF2": 2.29, "RPBE": 1.44, "ωB97M-V": 2.72}, {"member": "NiCl₂(10-14)", "note": "[Ni's share of the crystal] + 2 CF₃COOH → Ni(CF₃COO)₂ + 2 HCl. In r²SCAN+rVV10 another spin of Ni(CF₃COO)₂ lies within 0.3 eV, which the other methods didn't calculate and may prefer. It doesn't depend on the face.", "r²SCAN+rVV10": 2.96, "HSE06-D3(BJ)": 3.01, "rev-vdW-DF2": 2.71, "RPBE": 1.69, "ωB97M-V": 2.94}, {"member": "α-PdCl₂(110)", "note": "[Pd's share of the crystal] + 2 CF₃COOH → Pd(CF₃COO)₂ + 2 HCl. It doesn't depend on the face.", "r²SCAN+rVV10": 2.6, "HSE06-D3(BJ)": 2.89, "rev-vdW-DF2": 2.36, "RPBE": 1.44}], "agreement": {"margin": 0.03, "all methods but RPBE": {"on_each_member's_sign": {"agree": 6, "disagree": 0}, "on_each_pair's_order": {"agree": 12, "disagree": 0, "too_close_to_tell": 3}}, "all methods": {"on_each_member's_sign": {"agree": 6, "disagree": 0}, "on_each_pair's_order": {"agree": 10, "disagree": 4, "too_close_to_tell": 1}}, "HSE06-D3(BJ) against r²SCAN+rVV10": {"on_each_member's_sign": {"agree": 6, "disagree": 0}, "on_each_pair's_order": {"agree": 13, "disagree": 0, "too_close_to_tell": 2}, "mean_difference": 0.185, "mean_absolute_difference_as_percent_of_the_mean_size": 7.1, "mean_absolute_difference_in_changes_between_members_as_percent_of_their_mean_size": 20.5}, "rev-vdW-DF2 against r²SCAN+rVV10": {"on_each_member's_sign": {"agree": 6, "disagree": 0}, "on_each_pair's_order": {"agree": 12, "disagree": 0, "too_close_to_tell": 3}, "mean_difference": -0.267, "mean_absolute_difference_as_percent_of_the_mean_size": 10.2, "mean_absolute_difference_in_changes_between_members_as_percent_of_their_mean_size": 14.2}, "ωB97M-V against r²SCAN+rVV10": {"on_each_member's_sign": {"agree": 4, "disagree": 0}, "on_each_pair's_order": {"agree": 6, "disagree": 0}, "mean_difference": 0.0925, "mean_absolute_difference_as_percent_of_the_mean_size": 3.8, "mean_absolute_difference_in_changes_between_members_as_percent_of_their_mean_size": 26.8}, "RPBE against r²SCAN+rVV10": {"on_each_member's_sign": {"agree": 6, "disagree": 0}, "on_each_pair's_order": {"agree": 10, "disagree": 3, "too_close_to_tell": 2}, "mean_difference": -1.24, "mean_absolute_difference_as_percent_of_the_mean_size": 47.7, "mean_absolute_difference_in_changes_between_members_as_percent_of_their_mean_size": 68.1}}}]}